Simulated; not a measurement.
{"formula": "YAuSb", "space_group": "P3m1", "property": "optical response and colour of a metal", "method": {"name": "r²SCAN+rVV10", "program": "dft", "known_error": "In our tests on 21 metals, its reflectance near 633 nm missed the measured one by 4 percentage points in the median, but by 19 to 28 in copper, TiN and AuAl₂, and in an earlier test by 38 in VN."}, "notes": ["The spectrum is that of independent particles, without local fields or spin–orbit coupling. The free electrons' damping isn't calculated, but taken as 0.1 eV. The transitions between bands are smeared by 0.1 eV, and their lifetimes, which would smooth peaks and dips, are left out.", "A reflectance is a flat surface's at normal incidence, and the colour is that of its mirror reflection in daylight. They and ε are means over polarisations. The film is free-standing and has that mean ε, and the sunlight is AM1.5G. The sphere is far smaller than the wavelength, and a value for a range is a mean over photon energy.", "r²SCAN+rVV10 puts the filled d bands of Au too high, so any transitions from them begin too low, in a true metal by some tenths of an eV.", "The lowest plasmon is taken as the first energy at which ε₁ rises through zero with an ε₂ under 2, or under 5 if that zero is sharp. The strongest peak of energy loss can lie far higher."], "caution": "The crystal's structure or ground state is in some doubt; see the notes after the results.", "values": {"unscreened_plasma_energy_of_free_electrons_eV": 4.19, "least_unscreened_plasma_energy_over_polarisations_eV": 4.01, "polarisation_of_plasmon_and_onset": "along c", "lowest_plasmon_eV": 6.32, "interband_onset_eV": null, "reflectance_percent": {"450 nm": 41, "550 nm": 45, "633 nm": 43, "650 nm": 43}, "permittivity_at_633_nm": {"ε1": 6.9, "ε2": 15}, "interband_ε2": {"0.5 eV": 0.97, "0.75 eV": 4.1, "1 eV": 10, "1.25 eV": 15, "1.5 eV": 18, "2 eV": 15, "3 eV": 13, "5 eV": 8.7}, "colour_CIELAB": {"L*": 73, "a*": -3, "b*": 3, "C*": 4}, "sunlight_absorbed_by_an_opaque_piece_percent": 53, "daylight_through_a_10_nm_film_percent": 28, "width_of_hyperbolic_range_eV": 0.0, "absorption_of_a_small_sphere_in_water_um2_per_um3": {"400 to 700 nm": 14, "700 to 1350 nm": 6.4}, "mean_interband_ε2_from_800_to_2500_nm": 9.9}, "structure": {"cell": {"a": 4.471, "c": 4.225}, "sites": [["Y", "1a", 0, 0, 0], ["Au", "1b", "1/3", "2/3", 0.3566], ["Sb", "1c", "2/3", "1/3", 0.5526]], "relaxed_in": "r²SCAN+rVV10", "starting_structure": "a calculated one from the Alexandria database"}, "ground_state": {"method": "r²SCAN+rVV10", "program": "dft", "energy_above_hull_meV_per_atom": 101, "magnetic_order": "none"}, "notes_on_the_results": {"notes": ["The free electrons' plasma energy is 4.19 eV (4.0 across c and 4.5 along c). The plasmon is given for light polarised along c, where the crystal conducts best. That polarisation's ε₁ first rises through zero at 1.18 eV, but with an ε₂ of 11 that is too damped to count as a plasmon. The lowest zero that is sharp, or has little loss, is the plasmon at 6.32 eV. By axis, the lowest plasmons are: none under 8 eV (a zero at 0.75 eV is too damped) across c and 6.32 eV (a zero at 1.18 eV is too damped) along c.", "Up to 8 eV, the mean ε₂ of the transitions between bands has a local peak of 19 at 1.6 eV. For light polarised along c, the ε₂ of the transitions between bands is already over 1 at 0.3 eV, the lowest energy that is looked at, so no onset is given. But it falls under 1 higher up. Counting only energies below 5 eV, it stays there longest from 0.31 eV, and that stretch ends at 0.55 eV. A clear window, in which it stays under 1 just above the plasmon, is looked for only where the plasmon lies under 5 eV.", "At 633 nm, depending on the polarisation, it reflects 46% across c and 38% along c, a contrast of 9 points by the unrounded values.", "Between 0.5 and 5 eV, a small sphere of it in water absorbs with its most prominent peak at 0.72 eV, where its cross-section for each volume is 8.7 μm² per μm³ and ε is −3.4 + 6.6i for the polarisation that absorbs most. By 5 eV that cross-section has risen further, to 60. The sphere's plasmon needs ε₁ near −3.5 and a small ε₂.", "From 3.91 eV to 4.56 eV, ε₁ is negative for one polarisation and positive for another, and that is the widest of several such stretches. But to count as hyperbolic it has to be larger in size than ε₂ in both, and no such range is 0.05 eV wide. Within that stretch it comes nearest at 4.27 eV, where ε is −1.1 + 12i across c and 0.92 + 11i along c.", "The remaining notes are on the crystal's structure and ground state.", "Another structure of this formula, one built by analogy in space group P6_3/mmc, lies 84 meV per atom below the crystal."]}, "run_times": {"this_property": ["r²SCAN+rVV10 single point with independent-particle optics (3 atoms, 900 k-points, 450-point k-mesh for the optics, 50 bands, k·p interpolation between the k-points): 29 s on 4 vCPUs (Intel Xeon)."]}}